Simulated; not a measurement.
{"film": "amorphous In–Ga oxide (In:Ga = 1:2)", "defect": "one added H", "method": "Plane-wave PAW DFT in VASP 6.6.1, with the potentials In_d, Ga_d_GW, Zn, O and H, at 450 eV, in a periodic amorphous cell of about 72 metal atoms, made self-consistent at the one k-point (¼, ¼, ¼). Each run begins with a rough one in PBEsol, which in a charged cell gives a BRMIX warning, as it starts from neutral atoms. Every run is a single point at a structure that r²SCAN relaxed in our DFT code, in a cell that a learned potential had quenched. A defect's structure is a minimum from a search about one site. It needn't be the lowest there, nor its charge the stable one. The cell has one defect for about 100 O, and a uniform background cancels any charge. Its O are matched to the perfect film's by the least movement, which also names any vacant site, and a distance from the defect is from the nearest of that site and its H. r²SCAN and LAK are meta-GGAs, and HSE06 is a screened hybrid. A shift is a core electron's binding energy, as XPS sees it, less its element's mean in the perfect cell. An initial-state shift has no hole, and is that of the depth of r²SCAN's 1s level, for the metals too. A shift with the hole comes from the cost in total energy of taking an electron from one atom's O 1s, In 3d, Ga 2p or Zn 2p shell and out of the cell, while the valence electrons relax, without spin, and the atoms and the other core electrons are held. That cost less the 1s level's depth is set against its mean over eight O, or two atoms of that metal, drawn at random from the perfect cell, and the difference is added to the initial-state shift. A defect's cell is aligned with the perfect one on the levels of the half of the atoms that lie furthest from the defect. The atoms described are any hydroxyl's O, the nearest metal to any H on metal and, where electrons are trapped, the nearby metal or pair of metals whose spheres gain most s electrons in r²SCAN. Beside an H, those must also match the metals that hold the electrons in our DFT code. If that leaves no O or no metal, the most changed one is added, which is that within 4 Å whose 1s level the defect moves most, up or down. In, Ga and Zn count as bonded to O within 2.65, 2.35 and 2.5 Å, and to H within 2.45, 2.2 and 2.25, and H to O within 1.3.", "film's_making": "The film is modelled by 8 cubic, periodic and stoichiometric cells of 180 atoms, with no surface and no hydrogen of their own. A learned potential cooled each from a melt, at 10 K/ps from 1,900 to 700 K, at no pressure. r²SCAN relaxed the cells to zero pressure, though a cube keeps a shear stress of about 1 GPa, and aged them: it put a vacancy (neutral, and +2) or a proton at each O, or a hydride beside each metal atom, relaxed, undid that and relaxed again, and kept any form that was over 0.04 eV lower with no O–O or metal–metal bond. A wider search can still find lower ones. A sputtered or ALD film isn't made so, and its structure may differ.", "known_errors": "An initial-state shift can have the wrong sign beside a defect: in our first 450 or so defects, r²SCAN's hole added 0.4 to 1.0 eV at a hydroxyl, and took 0.3 to 1.0 eV from a metal with trapped electrons, 0.2 ± 0.1 from a hydride's metal and 0.1 ± 0.2 from an O beside a vacancy. Beside a charged defect that was alone, with no free carriers, the shifts would be roughly 0.2 eV higher for each positive charge and lower for each negative one, which can be 100% of them, and that isn't added. The few drawn atoms leave the zero of the shifts with a hole unsure by about 0.04 eV, or 8% of a shift of 0.5 eV. In five defects' cells, a cutoff of 600 eV or four k-points moved r²SCAN's shifts by at most 0.01 eV, or 2% of their mean size. Between gases, such shifts were within about 5% of those of PySCF with all electrons, though each metal had only two or three gases. No larger cell was tried, and no second code has repeated a film.", "lab_check": "Against hydroxyls' measured O 1s shifts in eight crystalline hydroxides and oxyhydroxides, r²SCAN's were 14% (0.16 eV) off on average, mostly too small, which passes our bar of 25%. LAK's and HSE06's were 12% off. In amorphous InGaZnO₄, ZnGa₂O₄ and ZnAl₂O₄, seven separations of O 1s from a metal's line, less the same in that metal's own oxide, were 92% (0.23 eV) off in r²SCAN, which misses that bar, though the sources themselves scatter by 0.1 to 0.3 eV. The shifts of metal–metal bonds in GaSe and InSe had the right sign and were 33% too small, but are too few for a test. No shift at a vacancy or a hydride was checked.", "series": "XPS shifts: added H atoms in amorphous In–Ga oxide (In:Ga = 1:2)", "cell": {"name": "cell 6, site 92", "atoms_with_no_defect": "In24 Ga48 O108", "side_Å": 13.07, "film's_density_g/cm³": 5.82}, "charge": "−1", "hydrogen_is": "H on metal", "atoms_within_4_Å_of_the_defect_or_described_below,_by_their_numbers_in_this_cell,_xyz_in_Å": "H 180: 0.00 0.00 0.00; Ga 32: 1.24 0.03 -0.88; Ga 36: -0.90 -1.52 0.68; O 166: -0.58 -0.27 2.22; O 147: -2.17 -0.88 -0.49; O 88: 1.78 1.80 -0.53; O 92: 0.30 -2.61 -0.21; O 142: -1.12 1.99 -1.42; O 146: -0.36 2.36 1.37; O 177: 0.67 -0.02 -2.69; Ga 28: 0.12 2.82 -0.32; In 17: -1.63 0.06 -2.46; O 116: 2.36 -0.18 1.77; O 122: 2.59 -1.15 -1.01; Ga 46: -1.82 1.37 2.11; Ga 33: 1.06 -0.49 3.05; O 131: -3.19 1.59 0.76; O 119: -1.77 -2.52 1.97; O 126: -1.17 -2.02 -2.92; In 1: 3.11 1.79 1.40; Ga 25: 2.16 -3.09 -0.82; Ga 70: -2.86 2.59 -1.02", "about_this_form": ["This form came from a search for H on metal, which usually isn't the lowest at this charge: in r²SCAN a hydroxyl beside a metal–metal bond is often lower."], "atoms": [{"line": "O 1s of atom 119", "is": "the most changed O within 4 Å", "neighbours_(and_how_many_O_each_metal_has)": "Ga at 1.82 Å (5 O), Ga at 1.85 Å (4 O), In at 2.09 Å (6 O)", "from_the_defect_Å": 3.66, "in_the_perfect_film": "Ga at 1.82 Å (4 O), Ga at 1.83 Å (4 O), In at 2.12 Å (6 O)", "moved_from_there_Å": 0.14, "initial-state_shift_in_r²SCAN_eV": -0.3, "of_which_the_change_from_the_perfect_film_eV": -0.32, "shift_with_the_hole_eV": {"r²SCAN": -0.23, "LAK": -0.24, "HSE06": -0.24}}, {"line": "Ga 2p of atom 32", "is": "the nearest metal to an H on metal", "neighbours": "O at 1.79, 1.89 and 1.90 Å; H at 1.53 Å; nearest metal Ga at 3.06 Å", "from_the_defect_Å": 1.53, "in_the_perfect_film": "O at 1.81, 1.83, 1.86 and 1.92 Å; nearest metal Ga at 3.06 Å", "moved_from_there_Å": 0.26, "initial-state_shift_in_r²SCAN_eV": 0.24, "of_which_the_change_from_the_perfect_film_eV": 0.1, "shift_with_the_hole_eV": {"r²SCAN": 0.05, "LAK": 0.04, "HSE06": 0.04}}], "other_atoms_within_4_Å": {"columns": "the atom (and its neighbours), its distance from the defect in Å, its initial-state shift in r²SCAN, and the change in that from the perfect film, in eV", "rows": ["Ga 36 (4 O and 1 H, was 4 O) 1.89 -0.11 0.29", "O 166 (Ga4, was Ga3) 2.31 0.27 0.12", "O 147 (In2Ga) 2.39 -0.39 -0.05", "O 88 (InGa3) 2.59 0.72 0.01", "O 92 (InGa2, was Ga2) 2.63 -0.61 -0.25", "O 142 (InGa2) 2.69 -0.26 -0.06", "O 146 (InGa2) 2.76 -0.36 0.14", "O 177 (In2Ga2) 2.77 0.59 -0.05", "Ga 28 (4 O) 2.84 -0.06 0.10", "In 17 (7 O) 2.95 -0.10 0.01", "O 116 (InGa2) 2.95 0.57 0.10", "O 122 (Ga3) 3.00 -0.03 0.16", "Ga 46 (5 O) 3.11 0.03 0.10", "Ga 33 (4 O) 3.27 0.11 -0.02", "O 131 (InGa3) 3.65 0.21 0.03", "O 126 (In3Ga) 3.74 -0.22 -0.08", "In 1 (5 O, was 6 O) 3.85 0.33 0.11", "Ga 25 (6 O, was 5 O) 3.86 -0.34 -0.25", "Ga 70 (6 O) 3.99 -0.40 -0.14"]}, "initial-state_shifts_in_r²SCAN_of_the_cell's_108_O": {"mean_change_from_the_perfect_film_of_the_12_within_4_Å_eV": -0.02, "greatest_eV": {"here": 0.97, "at_the_same_sites_in_the_perfect_film": 0.96}, "number_over_+0.8_eV": {"here": 1, "at_the_same_sites_in_the_perfect_film": 2}}, "rough_addition_to_the_shifts_beside_the_defect_if_it_were_alone,_with_no_background_or_free_carriers,_as_a_point_charge_in_the_film's_calculated_static_permittivity_eV": -0.2, "mean_seconds_for_one_hole_on_16_vCPUs,_with_the_last_two_starting_from_r²SCAN's_orbitals": {"the start in PBEsol": 202, "r²SCAN": 284, "LAK": 431, "HSE06": 2234}, "run_times": ["r²SCAN ground state, with core levels and field gradients, in VASP, 2 runs (180 to 181 atoms): 550 to 742 s each on 16 vCPUs (Intel Xeon).", "single points with a core hole in r²SCAN, then LAK, then HSE06, in VASP, 2 runs (181 atoms): 2,908 to 3,393 s each on 16 vCPUs (AMD EPYC).", "LAK ground state, with core levels and field gradients, in VASP (181 atoms): 703 s on 16 vCPUs (AMD EPYC).", "HSE06 ground state, with core levels and field gradients, in VASP (181 atoms): 3,023 s on 16 vCPUs (Intel Xeon)."]}